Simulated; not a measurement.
{"formula": "TlAc2PuO8", "space_group": "P2/m", "property": "electric field gradients and quadrupole couplings", "method": {"name": "r²SCAN", "program": "dft", "known_error": "In our tests on 74 crystals, none a known magnet or with a U, 83 quadrupole couplings lay typically 10% from the measured ones, but small ones can be far off, and in four salts with nearly degenerate d orbitals Fe's Mössbauer splittings were mostly 1.6 to 3 times too large."}, "notes": ["The gradients are for atoms at rest. Vzz is the tensor's principal value of largest size. A coupling is the size of eQVzz/h, for the isotope's tabulated quadrupole moment Q (Stone, IAEA, INDC(NDS)-0833, 2021). A site's number counts its element's sites in the structure's order.", "Spin–orbit coupling is left out, which can move the gradients at and beside Tl and Pu. In our tests it moved some heavy elements' by next to nothing, and Bi's in Bi₂Se₃ by over half.", "We haven't compared a gradient at Tl and Ac with measurement, so the known error doesn't cover it.", "The gradients are those of the magnetic state, whose order, uneven filling of the orbitals or slight distortion can give a site a gradient or an asymmetry that the structure's symmetry forbids. Where it makes a site's atoms differ, the largest is given. An NQR line leaves out the hyperfine field of that order, which would split it.", "The remaining notes are on the crystal's structure and ground state.", "A partly filled 5f shell has several states in r²SCAN, and a calculation can end in one that is up to 0.1 eV per atom above the lowest, with another gap and another ranking of the magnetic orders.", "r²SCAN puts the filled 5f levels of plutonium too high and the empty ones too low, so the real gap may be much wider than r²SCAN's, as it was by 1.5 to 2 eV in our tests of three dioxides.", "With spin–orbit coupling a gap in r²SCAN is usually too narrow, so it needn't be nearer the real one than the gap without.", "r²SCAN can choose the wrong magnetic order, or give one to a crystal that really has none."], "caution": "The crystal's structure or ground state is in some doubt; see the notes after the results.", "values": {"sites": {"Tl": {"Vzz_1e21_V_per_m2": -80.0, "asymmetry": 0.19}, "Ac": {"Vzz_1e21_V_per_m2": 17.1, "asymmetry": 0.57}, "Pu": {"Vzz_1e21_V_per_m2": null}, "O1": {"Vzz_1e21_V_per_m2": 15.2, "asymmetry": 0.17, "Vzz_axis": "towards a neighbouring Tl", "isotope": "17O", "quadrupole_coupling_size_MHz": 9.4, "highest_NQR_line_MHz": 2.8}, "O2": {"Vzz_1e21_V_per_m2": 5.2, "asymmetry": 0.2, "Vzz_axis": "towards a neighbouring Pu", "isotope": "17O", "quadrupole_coupling_size_MHz": 3.22, "highest_NQR_line_MHz": 0.958}, "O3": {"Vzz_1e21_V_per_m2": 4.91, "asymmetry": 0.17, "Vzz_axis": "towards a neighbouring Pu", "isotope": "17O", "quadrupole_coupling_size_MHz": 3.04, "highest_NQR_line_MHz": 0.906}}}, "structure": {"cell": {"a": 4.371, "b": 8.07, "c": 5.542, "beta": 98.35}, "sites": [["Tl", "1a", 0, 0, 0], ["Ac", "2l", 0.5, 0.2583, 0.5], ["Pu", "1b", 0, 0.5, 0], ["O", "2m", 0.3643, 0, 0.2546], ["O", "2n", 0.3985, 0.5, 0.2112], ["O", "4o", 0.0735, 0.3057, 0.7733]], "relaxed_in": "r²SCAN", "starting_structure": "a calculated one from the Alexandria database"}, "ground_state": {"method": "r²SCAN", "program": "dft", "energy_above_hull_meV_per_atom": 47, "magnetic_order": "antiferromagnetic", "kind_of_order_is_decided_in_this_method": false}, "notes_on_the_results": {"notes": ["In 10²¹ V/m², Vzz comes out as +55.9 (asymmetry 0.36) at Pu. That isn't given as a value, since the f shell may be partly filled, and this calculation can't be relied on for which of its orbitals are filled.", "By Löwdin's projections, O1's p orbital along the axis of Vzz holds 1.39 electrons, and the two across it 1.74 each on average; O2's p orbital along the axis of Vzz holds 1.44 electrons, and the two across it 1.59 each on average; O3's p orbital along the axis of Vzz holds 1.48 electrons, and the two across it 1.62 each on average. These counts move charge from anions to cations, so they compare only between sites with like neighbours, and to about 0.03 electron. In our tests such counts followed large changes of a gradient, but not always those of about 10%.", "The remaining notes are on the crystal's structure and ground state.", "The ground state's moments on plutonium are the spins alone, without the orbital moments that spin–orbit coupling brings. The real moments on plutonium, and their order, may be quite different, or they may vanish.", "The magnetic order is undecided, since the lowest states are too close to rank with confidence.", "The gap depends on the order: in r²SCAN and on the same k-points, another state, with a net moment of 1.0 μB per formula unit, has a gap that is 0.12 eV narrower."]}, "run_times": {"this_property": ["r²SCAN single point with electric field gradients (24 atoms, 120 k-points, spin-polarised): 51 s on 16 vCPUs (Intel Xeon).", "r²SCAN single point (24 atoms, 120 k-points, spin-polarised): 58 s on 16 vCPUs (Intel Xeon).", "Together these used 29 vCPU-minutes."]}}